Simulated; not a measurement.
{"formula": "SrZn2AlGe", "space_group": "Imm2", "property": "surface energy and work function", "of": {"face": "(0 1 1)", "terminations": ["Zn, with Zn at 0.52 Å and Ge at 1.43 Å beneath it as cut", "Sr, with Al at 1.00 Å beneath it as cut"]}, "method": {"name": "r²SCAN on a slab", "program": "dft", "known_error": "In our r²SCAN tests, work functions were 0.2 eV too low on average and up to 0.7 (37 faces of 16 crystals), and five elements' mean surface energies within 21% of measurement; compounds' are untested."}, "notes": ["The surface stress is rough: in our test on one face of a metal, it went from 0.8 to 1.9 N/m with the mesh and the thickness.", "The cut breaks 19.9 Sr–Zn (3.28 to 3.50 Å), 8.0 Sr–Ge (3.24 Å), 4.0 Sr–Al (3.53 Å), 4.0 Zn–Al (2.59 Å) and 4.0 Zn–Ge (2.66 Å) bonds per nm², besides 8.0 Zn–Al (3.00 Å) contacts, for the two new faces together.", "The slab's two sides differ, so its energy and stress are their means, and any pair of numbers is in the order of the terminations.", "The slab is bare and stoichiometric. A learned potential (PET-OMat) chose its cut and starting positions, from which r²SCAN relaxed it, with its middle held. A reconstruction may have been missed, and no other thickness was tried."], "structure": {"cell": {"a": 4.198, "b": 4.29, "c": 11.145}, "sites": [["Sr", "2a", 0, 0, 0], ["Zn", "2a", 0, 0, 0.3808], ["Zn", "2b", 0, 0.5, 0.7517], ["Al", "2b", 0, 0.5, 0.2513], ["Ge", "2a", 0, 0, 0.61]], "relaxed_in": "r²SCAN", "starting_structure": "a calculated one from the Alexandria database", "slab": {"atoms": 20, "thickness_A": 16.0, "surface_cell": {"a": 4.2, "b": 6.33, "gamma": 70.6}}}, "values": {"mean_surface_energy_J_per_m2": 0.97, "work_function_eV": [4.2, 2.04], "mean_tensile_surface_stress_averaged_over_directions_N_per_m": 0.6, "outer_atoms_move_out_from_slab_middle_A": [{"Zn": -0.27}, {"Sr": -0.1}]}, "ground_state": {"method": "r²SCAN", "program": "dft", "energy_above_hull_meV_per_atom": 11, "magnetic_order": "none"}, "notes_on_the_results": {"notes": ["Another cut of this face gives 0.98 J/m², as the mean of its two sides."]}, "run_times": {"this_property": ["The learned potential PET-OMat, first guess at the structure, which DFT may not use (5 atoms): 9 s on 4 vCPUs (AMD EPYC).", "The learned potential PET-OMat, screening and relaxations of candidate slabs, 3 runs (at most 112 atoms): from 21 s (1 face) to 2.0 min (12 faces) on 16 vCPUs, summing to 3.1 min.", "r²SCAN relaxation in a fixed cell, 5 runs (cell with vacuum): from 27 s (15 atoms, 81 k-points, 5 steps) to 1.8 min (30 atoms, 36 k-points, 8 steps) on 16 vCPUs, summing to 5.4 min.", "r²SCAN single point, 8 runs: from 21 s (15 atoms, 169 k-points, cell with vacuum) to 1.9 min (40 atoms, 63 k-points, cell with vacuum) on 16 vCPUs (AMD EPYC), summing to 7.3 min.", "r²SCAN single point, 2 runs (5 atoms): 55 s (2,025 k-points) and 55 s (2,028 k-points) on 4 vCPUs (AMD EPYC).", "Together these used 4.3 vCPU-hours.", "These runs were for 5 cuts of its faces together."]}}